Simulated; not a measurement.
{"formula": "MgGeO3", "space_group": "Cmcm", "property": "point defect", "of": {"defect": "Al on Mg's site"}, "method": {"name": "r²SCAN supercell at one k-point, searched from several starting structures in PBEsol, corrected for its size, and set against HSE06's band edges", "program": "VASP 6.6.1, with our DFT code for the band edges and the permittivity, and pydefect 0.10.1 for the correction", "known_error": "Twenty donors' levels were 0.15 eV from measured ones on average, but the seven deeper than 0.1 eV were 0.4 off and the worst 1.4; formation energies were 0.5 eV off for Schottky and Frenkel pairs, nearly all in halides, and a like calculation of neutral oxygen vacancies was 0.8 eV off."}, "notes": ["Charges from +1 to −1 were calculated, in a supercell of 120 atoms whose images lie 10.9 Å apart. There, at one mean-value k-point, away from Γ, VASP relaxed twelve defect structures with PBEsol, and then, with r²SCAN, the best at each charge that the defect held. A relaxation stops, often at its first step in the second functional, once it is predicted to gain under 4 meV more in the first or 8 meV in the second, and that gain is counted. One that runs out of steps may have up to 50 meV left. The size correction (after Kumagai and Oba) uses a static permittivity of 11 to 36 by axis.", "The remaining notes are on the crystal's structure and ground state.", "The gap in r²SCAN is typically 20 to 30% too narrow, by our tests."], "caution": "Some of these results are doubtful; see the notes after them.", "structure": {"cell": {"a": 2.809, "b": 9.342, "c": 6.931}, "sites": [["Mg", "4c", 0, 0.26, 0.25], ["Ge", "4a", 0, 0, 0], ["O", "4c", 0, 0.9169, 0.25], ["O", "8f", 0, 0.3691, 0.5599]], "relaxed_in": "r²SCAN", "starting_structure": "a calculated one from the Materials Project"}, "values": {"host_band_gap_eV": 4.73, "stable_charges": [1, 0], "transition_levels": [{"charges": "+1/0", "above_valence_band_eV": 4.72, "below_conduction_band_eV": 0.01, "kind": "shallow donor"}], "formation_energy_with_fermi_level_at_valence_band_top_eV": {"+1": -2.02, "0": 2.7}, "formation_energy_with_fermi_level_in_mid_gap_eV": 0.35, "growth_for_these_energies": {"favours_the_defect": "most", "chemical_potentials_from_elements_at_0_K_eV": {"Al": -4.23, "Mg": -3.53}, "in_equilibrium_with": ["the phases into which the crystal would decompose, in its place", "elemental Ge", "solid GeO₂ from the Materials Project", "solid Mg₂GeO₄ from the Materials Project", "solid Al₂GeO₅ (structure by analogy)"]}}, "ground_state": {"method": "r²SCAN", "program": "our DFT code", "energy_above_hull_meV_per_atom": 140, "magnetic_order": "none"}, "notes_on_the_results": {"notes": ["Aligned by the mean electrostatic potential, HSE06's valence-band top lies 0.85 eV below r²SCAN's, and its conduction-band bottom 0.23 eV above r²SCAN's, whose gap is 3.65 eV with the supercell's settings. Unless it is said below, a deep level stays put while those edges move, so its depth changes by that edge's shift.", "The level (+1/0) is shallow: no deeper state of its electron was found by a search that began in PBEsol, and a hydrogen-like model with a calculated band mass of 0.31 free-electron masses binds it by roughly 0.013 eV.", "At a charge of +1, it has 5 O at 1.87 to 1.95 Å, where Mg had 8 O at 2.03 to 2.38 Å (of which 3 O are now 2.71 to 2.87 Å away), and lies 0.6 Å off the site.", "These energies put the crystal 132 meV per atom above its competing phases of other formulas, so it is taken as level with them, which narrows the chemical potentials' range or fixes them.", "At a charge of −1 the extra electrons spread widely from each of the search's usual starting structures that settled in PBEsol, whose conduction band lies too low. So four distorted starting structures were relaxed again at a k-point where that band lies 0.80 eV higher. The lowest structure that kept those electrons localised was relaxed in r²SCAN at the usual k-point, and kept them there too.", "With the Fermi level at the valence-band top, the formation energy is 7.62 eV at a charge of −1. By these runs that charge is never stable, and in a larger cell the defect may not keep it.", "O₂ is taken as no richer than at 1000 K and 1 bar, and all else is at 0 K. With the Fermi level less than 2.02 eV above the valence-band top its energy is below zero, so it would form until it had pushed the Fermi level back. No growth is in equilibrium with so unstable a crystal. Its own atoms' chemical potentials are on average 0.13 eV higher than those that are used, and one element's may be many times that, which would shift the formation energies, but not the levels.", "Only the nearest neighbours are listed, so longer bonds may be left out. HSE06 often makes so wide a gap too narrow, by a few tenths of an eV or, in the widest, by over 2 eV, so levels may lie further from one edge or both than is given, and one just inside the true gap may be missed. The edges' error also passes into the formation energies of charged states, and of those with a shallow or localised carrier.", "The remaining notes are on the crystal's structure and ground state.", "The crystal lies 140 meV per atom above another structure of this formula, a measured one (COD 9000963) in space group C2/c."]}, "run_times": {"this_property": ["Our DFT code, r²SCAN single point (10 atoms, 120 k-points): 8 s on 4 vCPUs (AMD EPYC).", "Our DFT code, HSE06 single point with band energies (10 atoms, 81 k-points, bands at 4 k-points): 24 s on 16 vCPUs (AMD EPYC).", "Our DFT code, r²SCAN single point with band energies (10 atoms, 300 k-points, bands at 4 k-points): 18 s on 4 vCPUs (AMD EPYC).", "Our DFT code, r²SCAN DFPT Γ-point phonons, permittivity and Born charges with their ground state (10 atoms, 120 k-points, further k-points of its own for the field's response): 12 s on 16 vCPUs (AMD EPYC).", "pydefect, finite-size charge corrections, 21 runs: 2 to 3 s each on 4 vCPUs (AMD EPYC), summing to 57 s.", "Its runs, timed or not, include those on the perfect crystal, and any on an element, but not those behind its hull of competing phases."]}}